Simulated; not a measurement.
{"formula": "Ti5ZnGa3", "space_group": "P6_3/mcm", "property": "orbital make-up of the electronic states", "method": {"name": "r²SCAN, with Löwdin's projections of the states", "program": "our DFT code", "known_error": "In our tests on 61 crystals, our DFT code and VASP agreed within 0.05 eV on a centre and 1 point on a share nine times in ten, but another choice of orbitals often changes a share by 10 to 60% of itself, and typically moves a centre by 0.1 eV, or by 0.3 for an early metal's d and 0.7 for a metal's p."}, "notes": ["Our DFT code projects the states on free atoms' orbitals, made orthogonal by Löwdin's method, and our own script averages over energy, so counts and shares are approximate.", "A shell's centre is the mean energy of the middle 80% of its filled states, over all its element's atoms, and its marks are the means around their 10% and 90% points. Its count includes its share of the bonds, so a formally empty shell has one too.", "In our tests against measurement (in arXiv:1505.05245 and arXiv:2007.11150), r²SCAN put the d states of Zn and Cd 1.6 to 3.2 eV too high.", "Energies are from the Fermi level, and states are counted down to −17 eV. A shell may have gaps between its marks, so its centre is a mean and needn't be a level. Weight in a distant band can pull a mark far out, and the centre too.", "Densities of states are of both spins, and are converged to about 5%, except beside narrow peaks and in dips. Those at the Fermi level are averaged over about 0.1 eV, so beside a steep edge they take in its tail.", "The rest of the states lies in shells that aren't named, such as most elements' outer s, or in no orbital, as between the atoms. Most metals' empty p shells aren't projected on, so their neighbours' counts and shares take in part of that weight.", "The remaining notes are on the crystal's structure and ground state.", "r²SCAN can give a metal moments that are too large, or that the real one lacks, and can choose the wrong order."], "values": {"filled_shells": {"Ti 3d": {"electrons_per_atom": 3.0, "centre_eV": -1.34, "lower_mark_eV": -4.3, "upper_mark_eV": -0.2}, "Zn 3d": {"electrons_per_atom": 9.9, "centre_eV": -7.56, "lower_mark_eV": -7.9, "upper_mark_eV": -7.1}, "Ga 4s": {"electrons_per_atom": 1.2, "centre_eV": -6.66, "lower_mark_eV": -8.3, "upper_mark_eV": -3.9}, "Ga 4p": {"electrons_per_atom": 2.7, "centre_eV": -2.4, "lower_mark_eV": -5.5, "upper_mark_eV": -0.9}}, "states_at_the_fermi_level_per_eV_per_atom": 0.66, "mean_states_per_eV_per_atom_in_ranges_from_the_fermi_level": {"−1.5 to 0 eV": 0.89, "−0.3 to 0 eV": 0.85, "0 to 0.3 eV": 0.53, "0 to 1.5 eV": 0.79}, "shares_at_the_fermi_level_percent": {"Ti 3d": 86, "Ga 4p": 7, "the rest": 6}, "states_at_the_fermi_level_per_eV_per_atom_of_its_element": {"Ti 3d": 1.01, "Zn 3d": 0.009, "Ga 4s": 0.009, "Ga 4p": 0.14}}, "structure": {"cell": {"a": 7.795, "c": 5.397}, "sites": [["Ti", "4d", "1/3", "2/3", 0], ["Ti", "6g", 0.2986, 0, 0.25], ["Zn", "2b", 0, 0, 0], ["Ga", "6g", 0.6337, 0, 0.25]], "relaxed_in": "r²SCAN", "starting_structure": "a calculated one from the Alexandria database"}, "ground_state": {"method": "r²SCAN", "program": "our DFT code", "energy_above_hull_meV_per_atom": 15, "magnetic_order": "antiferromagnetic"}, "notes_on_the_results": {"notes": ["Within 1.5 eV of the Fermi level the density of states, per eV and atom and averaged over about 0.1 eV, is highest (1.13) at +0.45 eV. It stays above half of that from +0.28 to +0.72 eV. Within 1.5 eV of the Fermi level it is lowest (0.54) at +0.20 eV."]}, "run_times": {"this_property": ["Our DFT code, r²SCAN single point with density of states (18 atoms, 252 k-points, 1,200-point k-mesh for the density of states, spin-polarised): 2.2 min on 16 vCPUs (AMD EPYC)."]}}